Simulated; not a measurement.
{"material": "amorphous As₂₃Te₇₇", "family": "infrared chalcogenide glasses", "design": {"base": "Te", "second": "As", "second_percent": 23, "third": null, "third_percent": 0, "fourth": null, "fourth_percent": 0}, "nominal_atomic_percent": {"As": 23.0, "Te": 77.0}, "method": "One cell of this glass. A learned potential (a NEP) made a melt of about 100 atoms at 1400 K. The DFT code then cooled it on r²SCAN+rVV10's own forces, from 1200 to 300 K at 14 K/ps under 0.3 GPa, at Γ, with large-core PAW datasets, a cutoff of 300 eV, a smearing of 0.15 eV, steps of 12 fs and a loose convergence of the electrons. It then relaxed the atoms and the volume at 0 K, with its usual datasets. One cell's values scatter about the glass's. The load was chosen to bring six trial glasses near their measured densities when a learned potential cooled them. So fast a quench leaves more disorder than a real glass has, and the composition may really crystallise or unmix. The DFT code calculated the cells in r²SCAN+rVV10 at Γ, without spin. A cell counts as relaxed if no force is over 0.15 eV/Å. A learned potential proposes how the ions follow a strain or a field, and directions in which it slides are pinned. That can leave one cell's modulus a fifth too high. The moduli are Voigt's averages, an upper bound. Neighbours are counted within 0.4 Å of the sum of their covalent radii but not across four-membered rings, and their means are over the atoms. The mean bond length averages each kind of bond's median. The formation energy is from the elements' crystals, in the same build and at the same cutoff but on their own k-meshes, with no correction. The electrons' responses are plain r²SCAN's. ε∞ and the Born charges are by perturbation theory, on a shifted 2×2×2 mesh. The spectrum is the DFT code's, of independent electrons on a 2×2×2 mesh, with the empty bands raised by HSE06's shift. Tauc's line is fitted where α is 100,000 to 400,000 per cm. The index is at 1550 nm, from that spectrum alone. The index leaves out the defects' absorption, below the Tauc gap or under 0.25 eV in r²SCAN. From that cut up to the foot of the range of Tauc's fit, or to 0.2 eV above the cut if that is higher, ε₂ is capped by a curve of Tauc's form, (1 − cut/E)², which is scaled to meet the spectrum there, so that ε₂ falls to zero with no step. That shape is a choice. The cut, and the share of ε₂ that the cap keeps, are the whole glass's. A nearly gapless cell's index can be a fifth from the others'. In plain r²SCAN this cell's gap is 0.61 eV at Γ, but 0.46 eV on the spectrum's mesh, so a gap at Γ overstates its band gap.", "check_against_measurements": "None of these values has been checked against measurements.", "atoms_in_the_cell": {"As": 24, "Te": 79}, "density_g_per_cm3": 5.459, "youngs_modulus_gpa": null, "mean_coordination": 2.311, "mean_bond_length_angstrom": 2.714, "formation_energy_ev_per_atom": 0.113, "static_dielectric_constant": 27.278, "refractive_index": 4.416, "tauc_gap_ev": 0.71, "bulk_modulus_gpa": null, "shear_modulus_gpa": null, "electronic_dielectric_constant": 16.686, "hse06_gap_between_levels_at_gamma_ev": 0.859, "failures": [], "structure_relaxed_by_dft": {"cubic_cell_side_angstrom": 15.345, "positions_angstrom": {"As": [[13.174, 1.207, 11.232], [2.043, 1.442, 4.071], [3.022, 3.771, 1.983], [11.645, 2.341, 5.689], [7.844, 7.719, 10.524], [4.514, 1.138, 4.162], [15.181, 4.591, 1.127], [3.608, 3.862, 9.864], [14.051, 4.797, 14.258], [3.804, 9.079, 15.002], [11.836, 5.715, 6.866], [11.379, 4.59, 4.663], [2.252, 12.585, 0.423], [9.073, 0.777, 13.251], [3.668, 11.375, 14.12], [5.501, 12.769, 3.404], [7.329, 0.81, 6.142], [8.934, 3.451, 0.714], [5.112, 9.154, 1.807], [11.703, 14.651, 2.471], [1.531, 4.487, 8.672], [14.969, 14.546, 5.583], [4.51, 10.371, 10.449], [14.267, 12.07, 2.55]], "Te": [[14.259, 14.485, 12.381], [6.175, 10.411, 8.497], [4.475, 14.877, 2.117], [15.318, 11.23, 0.257], [4.417, 3.0, 7.442], [0.553, 10.431, 12.046], [5.716, 5.4, 6.975], [0.385, 7.549, 11.313], [11.369, 6.244, 1.141], [12.125, 12.107, 10.067], [7.216, 10.453, 0.883], [8.487, 14.17, 7.443], [12.47, 8.892, 4.528], [3.479, 10.682, 6.193], [15.121, 12.458, 7.221], [9.657, 13.437, 1.287], [10.459, 14.005, 14.081], [7.922, 0.578, 3.609], [10.91, 10.422, 2.843], [1.311, 1.099, 15.279], [5.22, 1.665, 12.658], [14.026, 6.733, 2.167], [0.516, 3.266, 12.853], [12.012, 10.522, 7.716], [1.562, 7.992, 2.782], [13.952, 0.275, 14.863], [10.335, 7.853, 11.316], [2.493, 10.819, 8.828], [13.634, 2.587, 2.075], [9.186, 3.758, 10.712], [11.044, 2.713, 14.661], [0.678, 13.993, 9.347], [13.657, 8.516, 9.018], [5.774, 12.603, 15.136], [2.446, 6.956, 8.626], [14.172, 2.634, 4.797], [11.759, 13.528, 4.853], [3.597, 11.004, 2.926], [3.015, 6.242, 1.126], [11.145, 14.829, 7.799], [14.992, 7.231, 14.058], [3.046, 1.5, 10.853], [1.723, 0.558, 6.511], [4.596, 6.454, 4.773], [2.41, 14.401, 13.818], [14.933, 10.289, 4.412], [14.603, 1.035, 8.973], [0.793, 13.751, 3.314], [2.168, 7.577, 5.783], [14.248, 6.883, 6.842], [10.778, 0.368, 10.549], [9.694, 9.325, 13.677], [9.087, 6.907, 8.334], [13.125, 10.417, 11.998], [8.706, 7.963, 2.815], [7.381, 1.43, 15.19], [10.786, 4.792, 12.732], [8.291, 5.655, 14.759], [1.915, 4.044, 4.344], [7.3, 12.159, 12.138], [14.895, 4.73, 10.538], [4.577, 4.089, 14.201], [9.328, 11.854, 4.736], [12.441, 3.468, 8.044], [9.371, 9.259, 6.901], [8.76, 2.821, 7.112], [8.524, 11.178, 9.862], [6.725, 6.182, 1.676], [5.904, 8.548, 13.543], [6.949, 5.298, 11.095], [8.76, 4.712, 5.109], [4.818, 13.254, 5.898], [7.232, 14.878, 11.607], [2.729, 5.28, 12.647], [10.457, 1.594, 2.989], [7.22, 9.444, 4.64], [4.388, 7.731, 11.328], [11.784, 8.748, 15.292], [5.477, 3.252, 2.852]]}}, "notes_on_the_results": {"why_null": "Values of youngs_modulus_gpa, bulk_modulus_gpa and shear_modulus_gpa that aren't known to be sound are left out."}, "run_times": ["melt and quench on a learned NEP in LAMMPS, and an anneal on PET-MAD-S 1.6, of which only 4 hot melts are used here, 6 runs (97 to 103 atoms): 980 to 1,269 s each on 4 vCPUs (AMD EPYC).", "r²SCAN+rVV10 dynamics in the DFT code, for one of a quench's four stages, 16 runs (97 to 103 atoms): 142 to 230 s each on one H100.", "r²SCAN+rVV10 relaxation, 4 runs (97 to 103 atoms): 447 to 720 s each on 8 vCPUs (AMD EPYC, Intel Xeon).", "r²SCAN optical spectrum and HSE06 levels in the DFT code, 4 runs (97 to 103 atoms): 155 to 479 s each on 16 vCPUs (AMD EPYC, Intel Xeon).", "r²SCAN+rVV10 elastic constants in the DFT code, with the ions' moves proposed by the learned potential PET-MAD-S 1.6, 4 runs (97 to 103 atoms): 260 to 777 s each on 16 vCPUs (AMD EPYC, Intel Xeon).", "r²SCAN response to a field in the DFT code, 3 runs (97 to 103 atoms): 25 to 26 s each on one H100.", "r²SCAN+rVV10 force constants in the DFT code, along moves proposed by the learned potential PET-MAD-S 1.6, 3 runs (97 to 103 atoms): 184 to 257 s each on 16 vCPUs (AMD EPYC, Intel Xeon)."]}